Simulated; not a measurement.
{"molecule": "As(vinyl)3", "what": "The cross section and rate for the ionisation of trivinylarsine by electrons, with its polarisability, in the gas", "formula": "C6H9As", "ligands": {"vinyl": "vinyl"}, "about": "Each species is calculated as one molecule in vacuum, in its lowest form found. Molecules are chosen to fill series, and some have never been made.", "series": ["The ions of M(vinyl)3, in the gas", "The ions of AsX3, in the gas", "The ions of AsH₃₋ₙ(vinyl)ₙ, in the gas", "The ions of As(vinyl)ₙ, in the gas"], "method": {"structure": "The lowest form found of the neutral, a singlet, from starts that the learned potential OrbMol-v2 proposed. It was relaxed in ωB97X-D3(BJ), in PySCF.", "cross_section": "The binary-encounter-Bethe (BEB) model of Kim and Rudd (Phys. Rev. A 50, 3954), a formula with no fitted constant, on the binding and kinetic energies of Hartree–Fock orbitals from PySCF 2.15.1. Those are in def2-TZVP. The level with the largest share (95%) of the orbital that ωB97X-D3(BJ)'s ion lacks is moved to ωB97M-V's vertical ionisation energy, as is any that lies above that, and the others keep Hartree–Fock's energies, which are often too deep. The rates depend strongly on those levels, so they're rougher than the peak. It's the total over all the ions that a collision gives, but leaves out excitation followed by autoionisation. Orbitals of like energies are listed together. Atoms beyond Ne have that basis uncontracted, and SBKJC core potentials, after Huo and Kim (Chem. Phys. Lett. 319, 576). Ionisation from those cores is left out.", "on_G₀W₀'s_levels": "The same sum, on ωB97X-D3(BJ)'s orbitals in that basis, with their binding energies from PySCF's G₀W₀ (density-fitted, by analytic continuation), and with no level moved. Each estimates a band of the photoelectron spectrum, without spin–orbit coupling, though beyond about 20 eV a real band often breaks up into satellites. Levels that DFT puts deeper than 40 eV only keep DFT's energies, and are marked so. A level's make-up is Löwdin's, in the free atoms' orbitals.", "dipole_and_polarisability": "ωB97M-V without its VV10 term, in PySCF, with all electrons in x2c-TZVPPall and diffuse functions. The polarisability is the electronic part alone, from the dipole in small static fields."}, "checks_against_measurements": ["On 13 measured peak cross sections of main-group molecules (etchants, CO2 and halides of Si, Ga, Ge and Sn), BEB on Hartree–Fock's levels is off by a mean of 1.54 Å² (20.6%), and it misses the limits that were set beforehand (20% in values, 50% in their differences, and 85% of those with the right sign). Its mean signed error is -9.8%, and its largest is 3.71 Å². Its differences between related molecules are 38% off, and 10 of the 11 that are clearly not zero have the right sign. On those 13, BEB on G₀W₀'s levels is off by 22.7%, and misses the limits too. On 7 more (alcohols, oxides of nitrogen and C2H2), which are too few to judge, the two are off by 12.5% and 20.6%, or 16.1% and 19.5% with a rough value for SiMe4.", "The rates, and the cross sections away from the peak, aren't checked.", "On 240 measured photoelectron bands up to 20 eV, of 50 small closed-shell molecules with no metal (matched in order), G₀W₀ is off by a mean of 0.24 eV (1.6%) and at most 1.0 eV, which passes the limit of 3% that was set beforehand. On 58 measured first bands of closed shells, many with heavy atoms, G₀W₀ is off by a mean of 0.15 eV (1.3%) and at most 0.5 eV, which passes the limit of 3% that was set beforehand. Radicals' aren't checked.", "On 16 measured polarisabilities (of hydrides, halides, three metallocenes and OsO4), ωB97M-V is off by a mean of 0.31 Å³ (3.6%), which passes the limit of 6% that was set beforehand, as do its trends. It had no case like this one, so this counts as unchecked."], "vertical_ionisation_energy_eV": {"ωB97M-V": 8.61, "PBE0-D3(BJ)": 8.46, "r²SCAN-D4": 8.39, "B2GP-PLYP-D3(BJ)": 8.58, "CCSD(T)": 8.71}, "Hartree–Fock_orbitals_[binding_eV,kinetic_eV,electrons]": [[9.0, 22.2, 2, "moved to the ionisation energy"], [10.2, 27.7, 4], [11.0, 24.0, 2], [12.3, 27.8, 4], [14.9, 27.7, 2], [15.2, 33.7, 2], [15.6, 31.2, 2], [16.6, 31.3, 2], [17.2, 26.4, 4], [19.3, 26.1, 2], [21.0, 33.5, 4], [23.5, 26.0, 2], [28.0, 41.0, 4], [28.8, 35.5, 2], [305.8, 435.9, 12]], "BEB_cross_section_Å²": {"10 eV": 0.33, "12 eV": 1.42, "15 eV": 3.63, "20 eV": 7.49, "30 eV": 13.2, "50 eV": 17.6, "70 eV": 18.3, "100 eV": 17.6, "200 eV": 13.6, "500 eV": 7.82, "1000 eV": 4.7}, "its_peak": {"eV": 69, "Å²": 18.3}, "BEB_rate_coefficient_for_Maxwellian_electrons_m³_per_s": {"kT = 2 eV": {"value": 7.2e-16, "with_the_methods'_highest_and_lowest_ionisation_energies": [6.9e-16, 7.8e-16]}, "kT = 3 eV": {"value": 5e-15, "with_the_methods'_highest_and_lowest_ionisation_energies": [4.9e-15, 5.3e-15]}, "kT = 5 eV": {"value": 2.9e-14, "with_the_methods'_highest_and_lowest_ionisation_energies": [2.8e-14, 3e-14]}, "kT = 10 eV": {"value": 1.4e-13, "with_the_methods'_highest_and_lowest_ionisation_energies": [1.4e-13, 1.4e-13]}}, "on_G₀W₀'s_levels": {"G₀W₀_levels_[binding_eV,kinetic_eV,electrons,make-up]": [[8.8, 22.8, 2, "48% As 4p, 32% C 2p"], [10.0, 30.0, 4, "88% C 2p"], [10.7, 26.5, 2, "81% C 2p"], [11.4, 28.7, 2, "60% C 2p"], [11.7, 27.0, 2, "60% C 2p, 21% H 1s"], [13.8, 28.7, 2, "53% C 2p, 36% H 1s"], [14.0, 34.3, 2, "64% C 2p, 28% H 1s"], [14.3, 31.7, 2, "66% C 2p, 22% H 1s"], [15.2, 32.0, 2, "68% C 2p, 25% H 1s"], [15.8, 26.5, 4, "68% C 2p, 24% H 1s"], [17.5, 27.5, 2, "47% C 2p, 25% H 1s"], [18.8, 34.3, 4, "32% C 2s, 30% H 1s"], [20.6, 26.9, 2, "36% C 2p, 25% As 4s"], [24.1, 41.7, 4, "66% C 2s"], [24.7, 34.3, 2, "60% C 2s"], [279.8, 435.5, 12, "99% C 1s", "DFT's"]], "BEB_cross_section_Å²": {"10 eV": 0.265, "12 eV": 1.5, "15 eV": 3.97, "20 eV": 8.45, "30 eV": 14.8, "50 eV": 19.5, "70 eV": 20.1, "100 eV": 19.2, "200 eV": 14.8, "500 eV": 8.46, "1000 eV": 5.08}, "its_peak": {"eV": 68, "Å²": 20.1}, "BEB_rate_coefficient_for_Maxwellian_electrons_m³_per_s": {"kT = 2 eV": 7.5e-16, "kT = 3 eV": 5.4e-15, "kT = 5 eV": 3.2e-14, "kT = 10 eV": 1.5e-13}, "agreement": "Its first level, at 8.81 eV, is 2% above ωB97M-V's vertical ionisation energy. Its peak is 10% above that on Hartree–Fock's levels, and its rate at kT = 3 eV is 8% above theirs."}, "in_ωB97M-V": {"dipole_moment_D": 0.77, "mean_polarisability_Å³": 16.5}, "atoms_in_ωB97X-D3(BJ)_Å": "As 0.000 0.000 0.000; C 2.438 1.512 -0.106; C 1.227 1.433 0.449; H 3.133 2.324 0.134; H 2.785 0.761 -0.827; H 0.896 2.194 1.168; C -2.717 1.068 0.052; C -1.493 1.148 -0.471; H -3.532 1.713 -0.296; H -2.958 0.353 0.847; H -1.286 1.866 -1.274; C -0.696 -1.693 2.208; C -0.570 -0.429 1.799; H -0.477 -2.534 1.540; H -1.022 -1.942 3.225; H -0.796 0.401 2.481", "run_times": ["ωB97X-D3(BJ) relaxations of a neutral species, with its vibrations, and its single points in four functionals and with spin–orbit coupling, and its ions at that structure, its Hartree–Fock orbitals and its dipole in small fields, in PySCF (16 atoms): 504 s on 8 vCPUs (AMD EPYC).", "ωB97X-D3(BJ) single points of a neutral and its cation, with the neutral's Hartree–Fock orbitals and G0W0 levels, in PySCF (16 atoms): 156 s on 8 vCPUs (AMD EPYC)."]}